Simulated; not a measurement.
{"formula": "DyCr4Al8", "space_group": "I4/mmm", "property": "surface energy and work function", "of": {"face": "(1 1 0)", "terminations": ["2 Cr, with 2 Al at 0.96 Å beneath it as cut", "2 Al, with 2 Al at 0.79 Å and DyCr2 at 2.22 Å beneath it as cut"]}, "method": {"name": "r²SCAN on a slab", "program": "our DFT code", "known_error": "In our r²SCAN tests on four faces of Fe and Ni, work functions were 0.25 to 1.0 eV too low, and Fe's mean surface energy matched measurement; other magnets' are untested."}, "notes": ["The slab was started in the crystal's magnetic order, and no other was tried at the face.", "The surface stress is rough: in our test on one face of a metal, it went from 0.8 to 1.9 N/m with the mesh and the thickness.", "The moments are sizes, for each element's outermost atoms, however deep those lie. Each is within a sphere whose radius is about 0.4 of its atom's shortest bond, so a change in that bond at the face changes the value by that alone.", "The cut breaks 30.3 Al–Al (2.73 to 3.23 Å), 24.2 Cr–Al (2.61 to 2.75 Å) and 6.1 Dy–Cr (3.44 Å) bonds per nm², for the two new faces together.", "The slab's two sides differ, so its energy and stress are their means, and any pair of numbers is in the order of the terminations.", "The slab is bare and stoichiometric. A learned potential (PET-OMat) chose its cut and starting positions, from which r²SCAN relaxed it, with its middle held. A reconstruction may have been missed, and no other thickness was tried.", "The remaining notes are on the crystal's structure and ground state.", "Dy is calculated as trivalent, with its 4f electrons held in the core, so their moment and levels are left out. Its PAW file is pslibrary's, regenerated with an added f projector that was set by agreement with VASP.", "r²SCAN can give a metal moments that are too large, or that the real one lacks, and can choose the wrong order."], "structure": {"cell": {"a": 9.006, "c": 5.187}, "sites": [["Dy", "2a", 0, 0, 0], ["Cr", "8f", 0.25, 0.25, 0.25], ["Al", "8i", 0.3485, 0, 0], ["Al", "8j", 0.2747, 0.5, 0]], "relaxed_in": "r²SCAN", "starting_structure": "a calculated one from the Materials Project", "slab": {"atoms": 52, "thickness_A": 12.7, "surface_cell": {"a": 5.19, "b": 12.74, "gamma": 90.0}}}, "values": {"mean_surface_energy_J_per_m2": 1.77, "work_function_eV": [4.09, 4.55], "mean_tensile_surface_stress_averaged_over_directions_N_per_m": 1.3, "outer_atoms_move_out_from_slab_middle_A": [{"Cr": -0.09}, {"Al": -0.02}], "moment_within_spheres_of_topmost_atoms_μB": [{"Cr": 3.39}, {"Cr": 2.84}], "their_moment_within_spheres_in_the_crystal_μB": [{"Cr": 2.89}, {"Cr": 2.89}]}, "ground_state": {"method": "r²SCAN", "program": "our DFT code", "energy_above_hull_meV_per_atom": 0, "magnetic_order_without_4f_moments": "antiferromagnetic"}, "notes_on_the_results": {"notes": ["Another cut of this face gives 1.78 J/m²."]}, "run_times": {"this_property": ["The learned potential PET-OMat, first guess at the structure, which DFT may not use (26 atoms): 7 s on 4 vCPUs (AMD EPYC).", "The learned potential PET-OMat, screening and relaxations of candidate slabs, 4 runs: from 43 s (at most 96 atoms, 1 face) to 2.6 min (at most 200 atoms, 6 faces) on 16 vCPUs, summing to 5.7 min.", "Our DFT code, r²SCAN relaxation in a fixed cell, 5 runs (spin-polarised, cell with vacuum): from 2.0 min (52 atoms, 21 k-points, 7 steps) to 4.8 min (78 atoms, 16 k-points, 6 steps) on 16 vCPUs (Intel Xeon), summing to 18 min.", "Our DFT code, r²SCAN single point, 8 runs (spin-polarised): from 2.2 min (52 atoms, 55 k-points, cell with vacuum) to 9.4 min (78 atoms, 36 k-points, cell with vacuum) on 16 vCPUs, summing to 39 min.", "Together these used 17 vCPU-hours.", "These runs were for 5 cuts of its faces together."]}}